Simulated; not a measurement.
{"formula": "FeRu4Al5", "space_group": "P4/mmm", "property": "relaxed structure and formation energy", "method": {"name": "r²SCAN", "program": "dft", "known_error": "On magnetic metals in our tests, it missed measured formation enthalpies by 0.08 eV per atom and volumes by 2% on average. Its competing phases and elements may have used any of our builds. Put on one zero, their energies agreed within 0.13 meV per atom in nine of ten, but about one magnetic run in fifty ended in another state."}, "notes": ["A learned potential took the relaxation's first steps, and DFT finished it. No distortion of lower symmetry was looked for, except any that an order of spins or orbitals brings, so the crystal may be unstable against one.", "The hull is built from a list of measured and predicted phases of these elements, in the same method. Most of those were relaxed by a learned potential and then loosely by DFT, which in a few left the potential's cell as it was.", "In our tests the cohesive energies of 22 transition metals missed by 0.4 eV per atom on average, and a compound carries its elements' errors in proportion.", "The states at the Fermi level are averaged over about 0.1 eV.", "A label such as Ru1 counts that element's sites, in the structure's order.", "The formation energy is relative to ferromagnetic bcc Fe, hcp Ru and fcc Al.", "Our list of phases has no other structure of this formula, so none was compared.", "r²SCAN puts the magnetic metals Cr, Fe and Co too low in energy beside many of their compounds, so one that has been made can seem unstable, most of all where that element is among its competing phases. In our tests, the formation energies of CoSb, Co₂P, Zr₂Co, HfCo₂, FeGe, FeSi and Cr₃Si lay about 0.1 to 0.2 eV per atom above measured ones, but those of Pt's alloys with Cr or Fe (CrPt₃, FePt, FePt₃ and Fe₃Pt) lay about as far below.", "r²SCAN can give a metal moments that are too large, or that the real one lacks, and can choose the wrong order."], "caution": "Some of these results are doubtful; see the notes after them.", "values": {"formation_energy_eV_per_atom": -0.626, "energy_above_hull_meV_per_atom": 49, "cohesive_energy_eV_per_atom": 5.41, "band_gap_eV": 0.0, "states_at_fermi_level_per_eV_per_atom": 0.53, "unenhanced_sommerfeld_coefficient_mJ_per_K2_per_mol_of_atoms": 1.25, "density_g_per_cm3": 7.48, "volume_Å3_per_atom": 13.21, "magnetic_order": "antiferromagnetic", "kind_of_order_is_decided_in_this_method": true, "net_moment_μB_per_formula_unit": 0.0, "dimensions_of_bonding": 3, "is_polar": false, "nearest_neighbours_Å": {"Ru–Al": 2.51, "Fe–Al": 2.57}, "neighbours": {"Fe": "8 Al at 2.57 Å, 2 Ru at 2.74 Å and 4 Fe at 3.03 Å", "Ru1": "8 Al (4 at 2.51 and 4 at 2.63 Å), 1 Fe at 2.74 Å and 5 Ru (1 at 2.99 and 4 at 3.03 Å)", "Ru2": "8 Al (4 at 2.59 and 4 at 2.60 Å) and 6 Ru (1 at 2.96, 1 at 2.99 and 4 at 3.03 Å)", "Al1": "8 Ru at 2.60 Å and 6 Al (2 at 2.94 and 4 at 3.03 Å)", "Al2": "4 Ru at 2.51 Å, 4 Fe at 2.57 Å and 2 Al at 2.85 Å", "Al3": "8 Ru (4 at 2.59 and 4 at 2.63 Å) and 6 Al (1 at 2.85, 1 at 2.94 and 4 at 3.03 Å)"}, "lowest_mixture_of_other_formulas": [{"formula": "FeRu5Al6", "space_group": "Immm", "share_of_atoms": 0.8, "formation_energy_eV_per_atom": -0.685, "structure_is_from": "Alexandria"}, {"formula": "Ru2Al3", "space_group": "I4/mmm", "share_of_atoms": 0.167, "formation_energy_eV_per_atom": -0.766, "structure_is_from": "the Materials Project"}, {"formula": "Fe", "share_of_atoms": 0.033}], "energy_above_that_mixture_meV_per_atom": 49}, "structure": {"cell": {"a": 3.026, "c": 14.426}, "sites": [["Fe", "1a", 0, 0, 0], ["Ru", "2g", 0, 0, 0.1898], ["Ru", "2g", 0, 0, 0.3973], ["Al", "1d", 0.5, 0.5, 0.5], ["Al", "2h", 0.5, 0.5, 0.0989], ["Al", "2h", 0.5, 0.5, 0.2963]], "relaxed_in": "r²SCAN", "before_relaxation": {"source": "a calculated one from the Alexandria database", "space_group": "P4/mmm", "cell": {"a": 2.998, "c": 14.845}, "sites": [["Fe", "1a", 0, 0, 0], ["Ru", "2g", 0, 0, 0.1934], ["Ru", "2g", 0, 0, 0.3984], ["Al", "1d", 0.5, 0.5, 0.5], ["Al", "2h", 0.5, 0.5, 0.0962], ["Al", "2h", 0.5, 0.5, 0.2964]]}}, "notes_on_the_results": {"notes": ["In its magnetic order, a distortion strains the crystal by up to 0.3%, which is averaged out in the structure that is given."]}, "run_times": {"relaxation_and_ground_state": ["The learned potential PET-OMat, first guess at the structure, which DFT may not use (10 atoms): 8 s on 4 vCPUs (AMD EPYC).", "r²SCAN single point, 8 runs: from 9 s (10 atoms, 256 k-points, light settings) to 40 s (10 atoms, 676 k-points, spin-polarised) on 4 vCPUs (AMD EPYC), summing to 2.8 min.", "r²SCAN single point, 8 runs (spin-polarised): from 10 s (20 atoms, 128 k-points, light settings) to 32 s (40 atoms, 64 k-points, light settings) on 16 vCPUs (AMD EPYC), summing to 2.1 min.", "r²SCAN relaxation, 2 runs (spin-polarised): 15 s (10 atoms, 324 k-points, 7 steps) and 23 s (20 atoms, 144 k-points, 5 steps) on 16 vCPUs (AMD EPYC).", "r²SCAN relaxation (10 atoms, 288 k-points, 5 steps): 19 s on 4 vCPUs (AMD EPYC).", "r²SCAN single point with band energies (20 atoms, 336 k-points, bands at 174 k-points, spin-polarised): 43 s on 16 vCPUs (AMD EPYC).", "Together these used 68 vCPU-minutes."]}}